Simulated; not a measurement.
{"formula": "C7H16AgB11N4", "space_group": "P-1", "property": "Bader charges", "method": {"name": "r²SCAN+rVV10, with Bader's analysis of the density", "program": "our DFT code", "known_error": "In our tests on over 100 crystals, our DFT code's and VASP's mean charges of an element differed by 0.01 e in the median, and by about 0.3 e at most, in perchlorates, where our DFT code's match a calculation with all the electrons."}, "notes": ["Sites are numbered by element in the order of the structure's list, and are given only where an element's atoms differ by 0.05 e or more.", "A Bader charge is not an oxidation state: in a salt it's usually smaller, and in an alloy it also counts how the atoms share the space.", "Our own script averages the atoms' charges, and gives any maximum of the density on a bond between two like atoms of a non-metal or metalloid to those atoms.", "The remaining notes are on the crystal's structure and ground state.", "In a crystal of molecules, the gap in r²SCAN+rVV10 was typically 35 to 45% narrower than by G₀W₀ in our tests."], "values": {"mean_charges_e": {"Ag": 0.75, "B": 0.71, "C": 0.36, "N": -1.28, "H": -0.37}, "charges_of_unlike_sites_e": {"B1": 0.55, "B2": 0.62, "B3": 0.47, "B4": 0.55, "B5": 0.61, "B6": 0.55, "B7": 0.89, "B8": 0.9, "B9": 0.87, "B10": 0.91, "B11": 0.89, "C1": 0.17, "C2": 1.04, "C3": 1.02, "C4": 0.18, "C5": 1.0, "C6": -1.92, "C7": 1.05, "N1": -1.29, "N2": -1.3, "N3": -1.28, "N4": -1.25, "H1": -0.61, "H2": -0.63, "H3": -0.61, "H4": -0.61, "H5": -0.63, "H6": 0.18, "H7": 0.18, "H8": -0.63, "H9": -0.62, "H10": 0.19, "H11": -0.61, "H12": -0.63, "H13": 0.19, "H14": -0.62, "H15": -0.62, "H16": 0.12}, "mean_basin_volumes_Å3": {"Ag": 22.4, "B": 6.2, "C": 9.6, "N": 20.4, "H": 9.0}}, "structure": {"cell": {"a": 9.62, "b": 9.866, "c": 10.141, "alpha": 74.55, "beta": 64.91, "gamma": 62.69}, "sites": [["Ag", "2i", 0.2176, 0.3402, 0.2881], ["B", "2i", 0.007, 0.2018, 0.1704], ["B", "2i", 0.0489, 0.8129, 0.6359], ["B", "2i", 0.0817, 0.6315, 0.7383], ["B", "2i", 0.0939, 0.9216, 0.7151], ["B", "2i", 0.1448, 0.6274, 0.8813], ["B", "2i", 0.1533, 0.808, 0.8662], ["B", "2i", 0.2359, 0.6521, 0.5693], ["B", "2i", 0.2437, 0.8311, 0.5549], ["B", "2i", 0.2947, 0.5382, 0.7198], ["B", "2i", 0.3077, 0.8279, 0.6963], ["B", "2i", 0.3388, 0.6465, 0.7987], ["C", "2i", 0.1858, 0.207, 0.783], ["C", "2i", 0.2037, 0.2467, 0.6296], ["C", "2i", 0.2459, 0.6873, 0.1966], ["C", "2i", 0.3327, 0.7874, 0.1605], ["C", "2i", 0.3467, 0.124, 0.8025], ["C", "2i", 0.3778, 0.6674, 0.6159], ["C", "2i", 0.485, 0.7446, 0.0335], ["N", "2i", 0.1761, 0.608, 0.2301], ["N", "2i", 0.2156, 0.2788, 0.5089], ["N", "2i", 0.3962, 0.2866, 0.0685], ["N", "2i", 0.4732, 0.0586, 0.8194], ["H", "2i", -0.0075, 0.4454, 0.2472], ["H", "2i", 0.0254, 0.0577, 0.7099], ["H", "2i", 0.0512, 0.1292, 0.4232], ["H", "2i", 0.1139, 0.5519, 0.9943], ["H", "2i", 0.1267, 0.8649, 0.9695], ["H", "2i", 0.1119, 0.1367, 0.8325], ["H", "2i", 0.1153, 0.3118, 0.8399], ["H", "2i", 0.1503, 0.154, 0.092], ["H", "2i", 0.2808, 0.593, 0.4625], ["H", "2i", 0.2502, 0.9066, 0.1406], ["H", "2i", 0.2954, 0.893, 0.4388], ["H", "2i", 0.3792, 0.4049, 0.7108], ["H", "2i", 0.3622, 0.784, 0.2549], ["H", "2i", 0.4014, 0.8861, 0.6715], ["H", "2i", 0.4526, 0.5849, 0.8416], ["H", "2i", 0.5071, 0.6233, 0.5446]], "relaxed_in": "r²SCAN+rVV10", "starting_structure": "a measured one from the Crystallography Open Database"}, "ground_state": {"method": "r²SCAN+rVV10", "program": "our DFT code", "energy_above_hull_meV_per_atom": 442, "magnetic_order": "none"}, "notes_on_the_results": {"notes": ["The remaining notes are on the crystal's structure and ground state.", "Its volume ends 6% smaller than in the measured structure from which it began. The calculation leaves out thermal and zero-point expansion."]}, "run_times": {"this_property": ["Our DFT code, r²SCAN+rVV10 single point with Bader charges (78 atoms, 4×4×4 k-mesh): 49 s on 16 vCPUs (AMD EPYC)."]}}